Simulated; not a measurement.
{"formula": "BaMn2P2", "space_group": "I4/mmm", "property": "the elastic constants, and the bulk, shear and Young's moduli", "method": {"name": "small strains, starting from the crystal as relaxed in revPBE+D3", "program": "our DFT code", "run_in": "revPBE+D3", "as_run": ["Our DFT code strained the relaxed crystal, in revPBE+D3."], "in_general": "The cell is strained slightly along each independent direction, its atoms are relaxed, and the elastic constants are read from the stresses, in the ground state's own method and magnetic order. The moduli are Hill's means for a dense polycrystal at 0 K. They say how a perfect crystal gives at first, and nothing of when it yields or breaks. Our DFT code, VASP or ABINIT gives the forces and stresses, and our own scripts fit the constants to them. Outside our DFT code they also relax the atoms, and they correct VASP's stress for its cutoff."}, "notes": ["Our DFT code strained the relaxed crystal, in revPBE+D3."], "structure": {"cell": {"a": 3.741, "c": 12.621}, "sites": [["Ba", "2a", 0, 0, 0], ["Mn", "4d", 0, 0.5, 0.25], ["P", "4e", 0, 0, 0.3503]], "relaxed_in": "revPBE+D3", "starting_structure": "a measured one from the Crystallography Open Database"}, "values": {"bulk_modulus_in_GPa": 94, "shear_modulus_in_GPa": 54, "Young's_modulus_in_GPa": 135}, "notes_on_the_results": {"notes": ["Elastic constants in GPa (atoms relaxed under strains of about 2%, x along a and y in the plane of a and b): C₁₁ = 150, C₁₂ = 82.5, C₁₃ = 65.6, C₃₃ = 127, C₄₄ = 61.4, C₆₆ = 92.7.", "A polycrystal, by Hill's mean: bulk modulus 94.1 GPa, shear modulus 53.6 GPa, Young's modulus 135 GPa, Poisson's ratio 0.26."]}, "run_times": {"this_calculation": ["Our DFT code, revPBE+D3 relaxation in a fixed cell for the elastic constants, 5 runs (5 atoms, 18×18×18 k-mesh, spin-polarised): from 50 s (1 step) to 2.5 min (5 steps) on 16 vCPUs, summing to 7.8 min."]}}